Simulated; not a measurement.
{"formula": "NaMg3AlMo5O20", "space_group": "P-1", "property": "band gap", "method": {"name": "HSE06, without phonons or spin–orbit coupling, but for the values that name the coupling", "program": "dft"}, "notes": ["Coordinates of k are in the reciprocal axes of the conventional cell."], "values": {"band_gap_eV": 5.18, "gap_type": "direct", "valence_top_at": "zone-boundary point k = (0, 0, 0.5)", "conduction_bottom_at": "zone-boundary point k = (0, 0, 0.5)", "least_direct_gap_eV": 5.18, "band_gap_with_spin_orbit_eV": 5.18}, "structure": {"cell": {"a": 6.846, "b": 6.929, "c": 17.607, "alpha": 87.94, "beta": 87.7, "gamma": 78.66}, "sites": [["Na", "2i", 0.1086, 0.3363, 0.3107], ["Mg", "2i", 0.168, 0.0853, 0.1138], ["Mg", "2i", 0.1837, 0.8277, 0.4932], ["Mg", "2i", 0.2231, 0.5722, 0.8746], ["Al", "2i", 0.2523, 0.3008, 0.7358], ["Mo", "2i", 0.2139, 0.8257, 0.2824], ["Mo", "2i", 0.2484, 0.5466, 0.0876], ["Mo", "2i", 0.2722, 0.3063, 0.5308], ["Mo", "2i", 0.2714, 0.0611, 0.9032], ["Mo", "2i", 0.3179, 0.7799, 0.6928], ["O", "2i", 0.037, 0.6682, 0.2675], ["O", "2i", 0.085, 0.388, 0.1229], ["O", "2i", 0.1251, 0.1334, 0.5049], ["O", "2i", 0.1462, 0.8712, 0.879], ["O", "2i", 0.1559, 0.0562, 0.2338], ["O", "2i", 0.1616, 0.7941, 0.1134], ["O", "2i", 0.1764, 0.7998, 0.6117], ["O", "2i", 0.1949, 0.8767, 0.3781], ["O", "2i", 0.1996, 0.5311, 0.4814], ["O", "2i", 0.1969, 0.1215, 0.9959], ["O", "2i", 0.2266, 0.589, 0.7517], ["O", "2i", 0.2346, 0.2853, 0.8428], ["O", "2i", 0.2525, 0.3432, 0.6309], ["O", "2i", 0.26, 0.5354, 0.9887], ["O", "2i", 0.2859, 0.0197, 0.7324], ["O", "2i", 0.4355, 0.2969, 0.333], ["O", "2i", 0.4666, 0.7184, 0.2619], ["O", "2i", 0.4752, 0.0355, 0.1028], ["O", "2i", 0.4777, 0.457, 0.1284], ["O", "2i", 0.4819, 0.7905, 0.494]], "relaxed_in": "r²SCAN", "starting_structure": "a calculated one from the Materials Project"}, "ground_state": {"method": "r²SCAN", "program": "dft", "energy_above_hull_meV_per_atom": 0, "band_gap_eV": 4.09, "magnetic_order": "none"}, "notes_on_the_results": {"notes": ["The valence bands are as high at Γ, to within 0.01 eV.", "Spin–orbit coupling doesn't change the gap in r²SCAN on this structure, and so is taken not to change HSE06's."], "on_the_method": {"known_error": "In our tests on 35 oxides of early transition metals to which it gave over 4 eV, HSE06's gap was always wider than the measured one, mostly an edge of absorption, by 1.0 eV on average."}}, "run_times": {"this_property": ["HSE06 single point with band energies (60 atoms, 9 k-points, bands at 9 k-points): 51 s on 32 vCPUs (AMD EPYC).", "r²SCAN+SOC single point with band energies (60 atoms, 12 k-points, with a search for the band edges over many further k-points): 51 s on 16 vCPUs (AMD EPYC).", "Together these used 41 vCPU-minutes.", "Of these, the runs added for a study of the band edges with spin–orbit coupling (methods run: r²SCAN+SOC) used 14 vCPU-minutes.", "A calculation may also rest on runs that weren't added for it."]}}